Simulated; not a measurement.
{"formula": "InSnSe2", "space_group": "R-3m", "property": "relaxed structure and formation energy", "method": {"name": "r²SCAN+rVV10", "program": "dft"}, "notes": ["A learned potential took the relaxation's first steps, and DFT finished it. No distortion of lower symmetry was looked for, except any that an order of spins or orbitals brings, so the crystal may be unstable against one.", "The values with spin–orbit coupling rest on a further run, with no atom moved. All the others leave it out.", "The hull is built from a list of measured and predicted phases of these elements, in the same method. Most of those were relaxed by a learned potential and then loosely by DFT, which in a few left the potential's cell as it was.", "The states at the Fermi level are averaged over about 0.1 eV.", "The formation energy is relative to fcc In, grey Sn and trigonal Se.", "Our list of phases has no other structure of this formula, so none was compared."], "structure": {"cell": {"a": 4.161, "c": 20.591}, "sites": [["In", "3a", 0, 0, 0], ["Sn", "3b", 0, 0, 0.5], ["Se", "6c", 0, 0, 0.2513]], "relaxed_in": "r²SCAN+rVV10", "before_relaxation": {"source": "a calculated one from the Alexandria database", "space_group": "R-3m", "cell": {"a": 4.225, "c": 20.851}, "sites": [["In", "3a", 0, 0, 0], ["Sn", "3b", 0, 0, 0.5], ["Se", "6c", 0, 0, 0.2505]]}}, "values": {"formation_energy_eV_per_atom": -0.473, "energy_above_hull_meV_per_atom": 93, "cohesive_energy_eV_per_atom": 3.35, "band_gap_eV": 0.0, "states_at_fermi_level_per_eV_per_atom": 0.46, "unenhanced_sommerfeld_coefficient_mJ_per_K2_per_mol_of_atoms": 1.08, "density_g_per_cm3": 6.32, "volume_Å3_per_atom": 25.73, "magnetic_order": "none", "formation_energy_with_spin_orbit_eV_per_atom": -0.466, "band_gap_with_spin_orbit_eV": 0.0, "states_at_fermi_level_with_spin_orbit_per_eV_per_atom": 0.46, "dimensions_of_bonding": 3, "is_polar": false, "nearest_neighbours_Å": {"In–Se": 2.94, "Sn–Se": 2.97}, "neighbours": {"In": "6 Se at 2.94 Å [InSe₆ octahedron]", "Sn": "6 Se at 2.97 Å [SnSe₆ octahedron]", "Se": "3 In at 2.94 Å and 3 Sn at 2.97 Å"}, "lowest_mixture_of_other_formulas": [{"formula": "InSe", "space_group": "R3m", "share_of_atoms": 0.5, "formation_energy_eV_per_atom": -0.654, "structure_is_from": "the Materials Project"}, {"formula": "SnSe", "space_group": "Pnma", "share_of_atoms": 0.5, "formation_energy_eV_per_atom": -0.478, "structure_is_from": "the Materials Project"}], "energy_above_that_mixture_meV_per_atom": 93}, "notes_on_the_results": {"notes": ["Through its 6 Se, In shares edges with 6 In and 6 Sn, and corners with 6 Sn. Through its 6 Se, Sn shares edges with 6 In and 6 Sn, and corners with 6 In.", "No lower state came from starting with parallel or opposed spins."], "on_the_method": {"known_error": "On compounds with a large volume per atom in our tests, it missed measured formation enthalpies by 0.06 eV per atom and volumes by 1.7% on average. Its competing phases and elements may have used any of our builds. Put on one zero, their energies agreed within 0.13 meV per atom in nine of ten, but about one magnetic run in fifty ended in another state."}}, "run_times": {"relaxation_and_ground_state": ["The learned potential PET-MAD, first guess at the structure, which DFT may not use (4 atoms): 10 s on 4 vCPUs (Intel Xeon).", "r²SCAN+rVV10 single point, 6 runs: from 6 s (4 atoms, 108 k-points, spin-polarised) to 12 s (4 atoms, 338 k-points, spin-polarised, light settings) on 4 vCPUs, summing to 47 s.", "r²SCAN+rVV10 single point, 2 runs (8 atoms, 196 k-points, spin-polarised, light settings): 5 to 8 s each on 16 vCPUs (AMD EPYC).", "r²SCAN+rVV10 relaxation (4 atoms, 392 k-points, 5 steps): 14 s on 4 vCPUs (Intel Xeon).", "r²SCAN+rVV10 relaxation (4 atoms, 2,048 k-points, 5 steps): 12 s on 16 vCPUs (AMD EPYC).", "r²SCAN+rVV10 single point with band energies (4 atoms, 500 k-points, bands at 213 k-points): 9 s on 4 vCPUs (Intel Xeon).", "r²SCAN+rVV10 single point with density of states (4 atoms, 1,372 k-points): 14 s on 4 vCPUs (Intel Xeon).", "r²SCAN+rVV10+SOC single point with density of states (4 atoms, 1,372 k-points): 18 s on 16 vCPUs (AMD EPYC).", "Together these used 18 vCPU-minutes."]}}